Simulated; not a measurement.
{"formula": "PuAs", "space_group": "Pm-3m", "property": "Bader charges", "method": {"name": "r²SCAN, with Bader's analysis of the density", "program": "our DFT code", "known_error": "In our tests on over 100 crystals, our DFT code's and VASP's mean charges of an element differed by 0.01 e in the median, and by about 0.3 e at most, in perchlorates, where our DFT code's match a calculation with all the electrons."}, "notes": ["A Bader charge is not an oxidation state: in a salt it's usually smaller, and in an alloy it also counts how the atoms share the space.", "Our own script averages the atoms' charges, and gives any maximum of the density on a bond between two like atoms of a non-metal or metalloid to those atoms.", "Electrons between the atoms, as in an electride, count as an atom's unless the density has a maximum there.", "The values leave out spin–orbit coupling.", "The remaining notes are on the crystal's structure and ground state.", "A real form can lie above another if it is made at high pressure or temperature. DFT can also misrank two forms, as r²SCAN puts rutile above anatase, and hcp Co above bcc.", "A partly filled 5f shell has several states in r²SCAN, and a calculation can end in one that is up to 0.1 eV per atom above the lowest, with another gap and another ranking of the magnetic orders. In our tests, r²SCAN's volumes for metals with moments on plutonium ran from 6% too small to 10% too large.", "The ground state's moments on plutonium are the spins alone, without the orbital moments that spin–orbit coupling brings. The real moments on plutonium, and their order, may be quite different, and in many such metals they vanish.", "DFT can miss strong correlation in the 5f bands of plutonium, so the real states at the Fermi level may be quite different.", "r²SCAN can give a metal moments that are too large, or that the real one lacks, and can choose the wrong order."], "caution": "The crystal's structure or ground state is in some doubt; see the notes after the results.", "values": {"mean_charges_e": {"Pu": 1.31, "As": -1.31}, "mean_basin_volumes_Å3": {"Pu": 21.1, "As": 24.7}}, "structure": {"cell": {"a": 3.579}, "sites": [["Pu", "1a", 0, 0, 0], ["As", "1b", 0.5, 0.5, 0.5]], "relaxed_in": "r²SCAN", "starting_structure": "a calculated one from the Materials Project"}, "ground_state": {"method": "r²SCAN", "program": "our DFT code", "energy_above_hull_meV_per_atom": 246, "magnetic_order": "antiferromagnetic"}, "notes_on_the_results": {"notes": ["The remaining notes are on the crystal's structure and ground state.", "The crystal lies 246 meV per atom above another structure of this formula, one from the Materials Project in space group Fm-3m.", "In its magnetic order, a distortion strains the crystal by up to 2.0%, which is averaged out in the structure that is given.", "Spin–orbit coupling takes the ground state's density of states at the Fermi level from 0.76 to 1.41 per eV per atom. So large a change may come from a sharp peak, and is then unreliable."]}, "run_times": {"this_property": ["Our DFT code, r²SCAN single point with Bader charges (4 atoms, 2,366 k-points, spin-polarised): 52 s on 4 vCPUs (AMD EPYC)."]}}